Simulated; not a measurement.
{"formula": "K2Te4O9", "space_group": "P2_1/c", "property": "orbital make-up of the electronic states", "method": {"name": "r²SCAN, with Löwdin's projections of the states", "program": "our DFT code", "known_error": "In our tests on 61 crystals, our DFT code and VASP agreed within 0.05 eV on a centre and 1 point on a share nine times in ten, but another choice of orbitals often changes a share by 10 to 60% of itself, and typically moves a centre by 0.1 eV, or by 0.3 for an early metal's d and 0.7 for a metal's p."}, "notes": ["Our DFT code projects the states on free atoms' orbitals, made orthogonal by Löwdin's method, and our own script averages over energy, so counts and shares are approximate.", "A shell's centre is the mean energy of the middle 80% of its filled states, over all its element's atoms, and its marks are the means around their 10% and 90% points. Its count includes its share of the bonds, so a formally empty shell has one too.", "What a shell has below the lowest energy that is counted, as in the 2s bands of N, O and F, is left out, so its count can be short.", "Energies are from the valence-band top, and states are counted down to −12 eV, or −17 for K 3p and Te 5s. A shell may have gaps between its marks, so its centre is a mean and needn't be a level. Weight in a distant band can pull a mark far out, and the centre too.", "The shares of the highest filled and the lowest empty state are means over any states that are degenerate with them. Those within 0.3 eV can differ, since a flatter band nearby can outweigh that state.", "The rest of the states lies in shells that aren't named, such as most elements' outer s, or in no orbital, as between the atoms. Most metals' empty p shells aren't projected on, so their neighbours' counts and shares take in part of that weight.", "These states are calculated without spin–orbit coupling, which would split Te 5p.", "The remaining notes are on the crystal's structure and ground state.", "The gap in r²SCAN is typically 20 to 30% too narrow, by our tests."], "values": {"filled_shells": {"K 3p": {"electrons_per_atom": 6.0, "centre_eV": -11.64, "lower_mark_eV": -11.7, "upper_mark_eV": -11.5}, "Te 5s": {"electrons_per_atom": 1.4, "centre_eV": -8.15, "lower_mark_eV": -10.8, "upper_mark_eV": -0.8}, "Te 5p": {"electrons_per_atom": 1.9, "centre_eV": -4.2, "lower_mark_eV": -6.6, "upper_mark_eV": -1.0}, "O 2p": {"electrons_per_atom": 5.0, "centre_eV": -2.54, "lower_mark_eV": -6.2, "upper_mark_eV": -0.7}}, "shares_within_0.3_eV_of_the_valence_band_top_percent": {"O 2p": 70, "Te 5s": 14, "Te 5p": 12, "the rest": 4}, "shares_within_0.3_eV_of_the_conduction_band_bottom_percent": {"Te 5p": 61, "O 2p": 19, "Te 5s": 1, "the rest": 18}, "shares_of_the_highest_filled_state_percent": {"O 2p": 70, "Te 5s": 16, "Te 5p": 11, "the rest": 3}, "shares_of_the_lowest_empty_state_percent": {"Te 5p": 65, "O 2p": 18, "Te 5s": 1, "the rest": 17}}, "structure": {"cell": {"a": 7.574, "b": 17.93, "c": 8.018, "beta": 106.95}, "sites": [["K", "4e", 0.1267, 0.0885, 0.1378], ["K", "4e", 0.1574, 0.7454, 0.1272], ["Te", "4e", 0.1754, 0.0913, 0.6768], ["Te", "4e", 0.3593, 0.5787, 0.3499], ["Te", "4e", 0.38, 0.2404, 0.9596], ["Te", "4e", 0.3942, 0.5834, 0.9104], ["O", "4e", 0.1299, 0.1589, 0.8363], ["O", "4e", 0.1635, 0.006, 0.8292], ["O", "4e", 0.2022, 0.2034, 0.5204], ["O", "4e", 0.2088, 0.6448, 0.4156], ["O", "4e", 0.2601, 0.5913, 0.1014], ["O", "4e", 0.3899, 0.0576, 0.4206], ["O", "4e", 0.4075, 0.6915, 0.9177], ["O", "4e", 0.4376, 0.089, 0.7633], ["O", "4e", 0.4476, 0.1744, 0.1517]], "relaxed_in": "r²SCAN", "starting_structure": "a calculated one from the Materials Project"}, "ground_state": {"method": "r²SCAN", "program": "our DFT code", "energy_above_hull_meV_per_atom": 0, "magnetic_order": "none"}, "notes_on_the_results": {"notes": ["The highest energy at which K 3p holds most of the states is −11.51 eV, and the next band begins 0.35 eV above that."]}, "run_times": {"this_property": ["Our DFT code, r²SCAN single point with density of states (60 atoms, 48 k-points, 256-point k-mesh for the density of states): 9.3 min on 16 vCPUs (AMD EPYC)."]}}